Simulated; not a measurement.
{"formula": "GdHCl2", "space_group": "P6_3/mmc", "property": "relaxed structure and formation energy", "method": {"name": "r²SCAN+rVV10", "program": "dft", "known_error": "On layered crystals in our tests, it missed measured formation enthalpies by 0.08 eV per atom and volumes by 1.9% on average. Its competing phases and elements may have used any of our builds. Put on one zero, their energies agreed within 0.13 meV per atom in nine of ten, but about one magnetic run in fifty ended in another state."}, "notes": ["A learned potential took the relaxation's first steps, and DFT finished it. No distortion of lower symmetry was looked for, except any that an order of spins or orbitals brings, so the crystal may be unstable against one.", "The hull is built from a list of measured and predicted phases of these elements, in the same method. Most of those were relaxed by a learned potential and then loosely by DFT, which in a few left the potential's cell as it was.", "The formation energy leaves out zero-point energy, which matters with so much hydrogen.", "The formation energy is relative to ferromagnetic hcp Gd, H₂ molecules and Cl₂ molecules.", "Our list of phases has no other structure of this formula, so none was compared.", "Its gap is called direct or indirect in the zone of the magnetic cell, which is twice as large as the crystal's primitive cell and folds its bands.", "The gap of a halide in r²SCAN+rVV10 is typically 25 to 35% too narrow, by our tests.", "r²SCAN+rVV10 can choose the wrong magnetic order, or give one to a crystal that really has none."], "structure": {"cell": {"a": 3.782, "c": 12.927}, "sites": [["Gd", "2b", 0, 0, 0.25], ["H", "2c", "1/3", "2/3", 0.25], ["Cl", "4f", "1/3", "2/3", 0.6139]], "relaxed_in": "r²SCAN+rVV10", "before_relaxation": {"source": "a calculated one from the Open Quantum Materials Database", "space_group": "P6_3/mmc", "cell": {"a": 3.782, "c": 13.493}, "sites": [["Gd", "2b", 0, 0, 0.25], ["H", "2c", "1/3", "2/3", 0.25], ["Cl", "4f", "1/3", "2/3", 0.6196]]}}, "values": {"formation_energy_eV_per_atom": -2.085, "energy_above_hull_meV_per_atom": 0, "cohesive_energy_eV_per_atom": 4.4, "band_gap_eV": 3.73, "gap_is_direct": false, "least_direct_gap_eV": 3.81, "density_g_per_cm3": 4.75, "volume_Å3_per_atom": 20.02, "magnetic_order": "antiferromagnetic", "kind_of_order_is_decided_in_this_method": true, "net_moment_μB_per_formula_unit": 0.0, "dimensions_of_bonding": 2, "is_polar": false, "nearest_neighbours_Å": {"Gd–H": 2.18, "Gd–Cl": 2.8}, "neighbours": {"Gd": "3 H at 2.18 Å and 6 Cl at 2.80 Å", "H": "3 Gd at 2.18 Å", "Cl": "3 Gd at 2.80 Å"}, "shortest_distances_of_other_pairs_Å": {"Gd–Gd": 3.78}, "lowest_mixture_of_other_formulas": [{"formula": "GdCl3", "space_group": "P6_3/m", "share_of_atoms": 0.5, "formation_energy_eV_per_atom": -2.69, "structure_is_from": "the Materials Project"}, {"formula": "GdH2Cl", "space_group": "R-3m", "share_of_atoms": 0.5, "formation_energy_eV_per_atom": -1.411, "structure_is_by_analogy": true}], "energy_above_that_mixture_meV_per_atom": -34}, "notes_on_the_results": {"notes": ["Through its 3 H and 6 Cl, Gd shares faces with 6 Gd.", "The strongest bonds, judged by their lengths, form layers, and the shortest contact between those is Cl–Cl at 3.67 Å.", "The relaxed crystal is itself among the listed phases, one from OQMD."]}, "run_times": {"relaxation_and_ground_state": ["The learned potential PET-OMat, first guess at the structure, which DFT may not use (8 atoms): 12 s on 4 vCPUs (AMD EPYC).", "r²SCAN+rVV10 single point, 11 runs (spin-polarised): from 5 s (8 atoms, 54 k-points, light settings) to 72 s (32 atoms, 24 k-points, light settings) on 4 vCPUs, summing to 3.5 min.", "r²SCAN+rVV10 relaxation, 3 runs (8 atoms, spin-polarised): from 7 s (72 k-points, 2 steps) to 12 s (72 k-points, 7 steps) on 4 vCPUs, summing to 26 s.", "r²SCAN+rVV10 relaxation (16 atoms, 150 k-points, spin-polarised, 2 steps): 10 s on 16 vCPUs (AMD EPYC).", "r²SCAN+rVV10 single point with band energies, 2 runs (16 atoms, 150 k-points, spin-polarised): 7 s (bands at 15 k-points) and 15 s (bands at 67 k-points) on 16 vCPUs.", "Together these used 25 vCPU-minutes."]}}